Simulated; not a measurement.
{"formula": "BP", "space_group": "F-43m", "property": "an insulator's quasiparticle gap, as photoemission measures it", "method": {"name": "G₀W₀, starting from the crystal as relaxed in r²SCAN", "program": "dft", "settings": {"start": "r²SCAN"}, "as_run": ["G₀W₀ from r²SCAN, by the DFT code, on the structure that r²SCAN relaxed in the DFT code, with the screening's full dependence on frequency and without spin–orbit coupling or phonons."], "by_quantity": ["band gap, least direct gap: G₀W₀ from r²SCAN"], "in_general": "One step of many-body perturbation theory corrects a starting functional's band edges for screened exchange and correlation. Excitons, phonons and spin–orbit coupling, which usually lower absorption edges, are left out. Started from r²SCAN it averaged 0.1 eV above 24 simple solids' measured gaps, and started from HSE06 0.3, scattering by 0.2. From r²SCAN, shallow filled d levels left gaps too narrow, by 1.4 eV in CuCl and 0.5 in ZnO, probably partly because our basis is incomplete. The DFT code calculates the quasiparticle levels. Our own scripts extrapolate them in plane waves and k-points, interpolate the corrections onto the crystal's denser bands, and for heavy atoms may estimate spin–orbit coupling from its effect in r²SCAN."}, "notes": ["G₀W₀ from r²SCAN, by the DFT code, on the structure that r²SCAN relaxed in the DFT code, with the screening's full dependence on frequency and without spin–orbit coupling or phonons."], "caution": "Some of these results are doubtful; see the notes after them.", "structure": {"cell": {"a": 4.537}, "sites": [["B", "4a", 0, 0, 0], ["P", "4c", 0.25, 0.25, 0.25]], "relaxed_in": "r²SCAN", "starting_structure": "a measured one from the Crystallography Open Database"}, "values": {"band_gap_by_G₀W₀_from_r²SCAN_in_eV": 2.15, "least_direct_gap_by_G₀W₀_from_r²SCAN_in_eV": 4.52, "excess_of_the_least_direct_gap_over_the_band_gap_by_G₀W₀_from_r²SCAN_in_eV": 2.37}, "notes_on_the_results": {"notes": ["Band gap by G₀W₀: 2.15 eV, indirect, from Γ to a point near k = (0.83, 0, 0). The least direct gap is 4.52 eV, at Γ. Here k is in the reciprocal axes of the conventional cell.", "In r²SCAN, G₀W₀'s two edge states lie 1.41 eV apart. With bare exact exchange in place of r²SCAN's exchange and correlation they would lie 7.1 eV apart, so screening takes back 5.0 eV. The quasiparticles' weights Z are 0.80 at the top and 0.81 at the bottom.", "Convergence: 512 k-points, with the screening and the empty bands cut off at 100 eV, give an unconverged 1.94 eV. Extrapolating the mesh, from 216 and 512 points, changes that by +0.01 eV. Extrapolating the basis, by runs with harder PAW files and cutoffs of up to 600 eV on a coarser mesh, changes it by +0.20 eV. An edge lies between the mesh's points, where the correction is interpolated. The numerical error is about ±0.06 eV, mostly from the basis."], "on_the_method": {"caveats": ["An edge lies between the mesh's points, where the correction is interpolated. The numerical error is about ±0.06 eV, mostly from the basis."], "uncertainty_of_the_calculation": {"band gap": "0.06 eV"}}}, "run_times": {"this_calculation": ["G₀W₀@r²SCAN quasiparticle energies with their ground state, 6 runs (2 atoms): from 2 s (16 k-points, 57 bands, 100 eV screening cutoff) to 27 s (16 k-points, 783 bands, 600 eV screening cutoff) on 4 vCPUs (Intel Xeon), summing to 80 s.", "r²SCAN single point with band energies (2 atoms, 7×7×7 k-mesh, bands at 38 k-points): 1 s on 4 vCPUs (Intel Xeon).", "Together these used 5.4 vCPU-minutes."]}}